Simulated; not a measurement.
{"material": "amorphous Mg₀.₅Si₀.₅O₁.₂₉N₀.₁₄ on monolayer WS₂", "family": "amorphous insulators on monolayer channels", "design": {"channel": "WS2", "host": "Si", "guest": "Mg", "share": 0.5, "nitrogen": 0.1}, "what": "one cell of amorphous Mg₀.₅Si₀.₅O₁.₂₉N₀.₁₄", "formula": "Mg26N8O66Si26", "method": "Quenched from the melt with the learned potential PET-MAD, which also gave the vibrations, and relaxed with its cell in r²SCAN (our DFT code). The gap with vibrations is from one snapshot, so its difference from the gap at rest is noisy. A gap is at Γ. It passes over one filled level for every 20 anions, and up to as many empty ones that are spread over fewer than ten atoms. The optical permittivity is from r²SCAN in VASP.", "check_against_measurements": {"summary": "This method failed its check, against 20 barriers for holes by photoemission on MoS₂ and WS₂ of one or more layers. A change of insulator was 1.31 eV off (root mean square), where 0.5 was allowed and predicting no change gives 1.28. The values were 1.0 eV off, and the worst, one each of TiO₂ and ZnO, 2.5 eV. Three changes of channel on silica were 0.95 eV off, against 0.57. Six conduction edges by internal photoemission were from 0.4 eV too low to 1.4 eV too high. These figures are from before hydrogen was tethered to the anions in the melt. The channel's gap, which the barrier for electrons subtracts, is unchecked, as are the density, the permittivity and the bonds.", "properties": {}}, "caveats": ["By our own rule, a cell is partly crystallised if its cations' strongest Bragg peak is over half a perfect crystal's. Glassy ones have 0.15 to 0.4 of it, and some lie between.", "The hybrid's gaps of these glasses can miss those of real films by about 2 eV either way. Silica's is 9.9 eV against a measured 8.9 (Afanas'ev and Stesmans, 2000)."], "quench_ps": 14.1, "partly_crystallised": false, "density_g_cm3": 2.583, "optical_permittivity_zz": 2.535, "gap_ev": {"r2scan": 3.903, "hse06": 4.878, "dielectric_dependent_pbe0": 6.986, "dielectric_dependent_pbe0_with_vibrations": 6.733}, "cations": {"Mg": {"anions_around": 4.462, "median_bond_angstrom": 2.006}, "Si": {"anions_around": 4.0, "median_bond_angstrom": 1.641}}, "largest_force_left_ev_angstrom": 0.051, "structure_from_learned_potential": {"lattice_angstrom": [[11.826, 0.0, 0.0], [0.0, 11.826, 0.0], [0.0, 0.0, 11.826]], "sites_fractional": [["Si", 0.7489, 0.2827, 0.3912], ["O", 0.0031, 0.3556, 0.9619], ["N", 0.6402, 0.255, 0.8965], ["O", 0.3457, 0.4006, 0.7606], ["O", 0.0575, 0.1005, 0.5833], ["O", 0.6069, 0.4798, 0.969], ["O", 0.0556, 0.2296, 0.7759], ["Si", 0.2699, 0.4971, 0.8269], ["O", 0.5517, 0.8579, 0.1748], ["Si", 0.0987, 0.321, 0.8639], ["O", 0.3219, 0.5089, 0.5663], ["N", 0.8109, 0.1062, 0.829], ["O", 0.5043, 0.9407, 0.4069], ["O", 0.76, 0.0097, 0.5903], ["Mg", 0.8332, 0.4699, 0.676], ["O", 0.1225, 0.5903, 0.6161], ["Si", 0.1384, 0.7931, 0.0833], ["Mg", 0.6142, 0.3943, 0.5951], ["Si", 0.0474, 0.5072, 0.7], ["Si", 0.7163, 0.9913, 0.8676], ["O", 0.4019, 0.2108, 0.9975], ["Si", 0.3871, 0.369, 0.276], ["Si", 0.2563, 0.6197, 0.6192], ["Mg", 0.9526, 0.0928, 0.4517], ["Si", 0.2337, 0.9221, 0.8613], ["Si", 0.7003, 0.6453, 0.4996], ["Mg", 0.5492, 0.1367, 0.9905], ["O", 0.3133, 0.5375, 0.9455], ["O", 0.7946, 0.3898, 0.0274], ["Mg", 0.4517, 0.9928, 0.7769], ["Mg", 0.1086, 0.5883, 0.2584], ["Mg", 0.2072, 0.0445, 0.5432], ["O", 0.2183, 0.597, 0.3775], ["O", 0.3917, 0.1563, 0.7842], ["Si", 0.9044, 0.7047, 0.1258], ["Si", 0.91, 0.3128, 0.0558], ["Mg", 0.1891, 0.1922, 0.3098], ["O", 0.9819, 0.9309, 0.3495], ["O", 0.5938, 0.6313, 0.4034], ["O", 0.7177, 0.8734, 0.7941], ["Si", 0.7139, 0.1346, 0.5657], ["O", 0.9544, 0.6451, 0.2433], ["Mg", 0.3339, 0.5874, 0.1001], ["N", 0.6717, 0.2271, 0.6705], ["Si", 0.5698, 0.5553, 0.2903], ["O", 0.7322, 0.5819, 0.8279], ["Mg", 0.4964, 0.988, 0.2519], ["N", 0.1346, 0.4506, 0.8037], ["O", 0.9601, 0.3471, 0.1763], ["O", 0.1901, 0.6785, 0.1397], ["Si", 0.3308, 0.3795, 0.6235], ["Mg", 0.1371, 0.0619, 0.0554], ["O", 0.6389, 0.3448, 0.4424], ["Mg", 0.1905, 0.4449, 0.445], ["Mg", 0.8908, 0.7906, 0.3391], ["O", 0.639, 0.7322, 0.0307], ["O", 0.2177, 0.2732, 0.9195], ["O", 0.6444, 0.7546, 0.5571], ["O", 0.1887, 0.829, 0.9618], ["Si", 0.2675, 0.7212, 0.4032], ["O", 0.8221, 0.3537, 0.7956], ["O", 0.0313, 0.2296, 0.3659], ["Mg", 0.0366, 0.0623, 0.7627], ["Mg", 0.3816, 0.711, 0.8747], ["O", 0.5951, 0.3144, 0.1075], ["O", 0.7055, 0.2277, 0.2719], ["O", 0.3838, 0.751, 0.3469], ["O", 0.5809, 0.0192, 0.8783], ["Mg", 0.2814, 0.2905, 0.0796], ["Mg", 0.6758, 0.7359, 0.8657], ["Si", 0.6025, 0.5344, 0.8347], ["O", 0.9885, 0.4156, 0.6156], ["O", 0.4061, 0.7332, 0.0383], ["O", 0.5702, 0.438, 0.7482], ["O", 0.5306, 0.6503, 0.8332], ["Si", 0.6598, 0.3515, 0.9943], ["O", 0.584, 0.1192, 0.4983], ["O", 0.1629, 0.8075, 0.3726], ["Mg", 0.8415, 0.5419, 0.322], ["O", 0.2876, 0.7286, 0.5449], ["Si", 0.5835, 0.2212, 0.2089], ["O", 0.9431, 0.5659, 0.7628], ["O", 0.2804, 0.3365, 0.3574], ["Si", 0.317, 0.163, 0.9002], ["O", 0.1396, 0.9076, 0.1731], ["O", 0.5139, 0.9488, 0.6302], ["O", 0.2139, 0.326, 0.5802], ["Si", 0.4857, 0.0207, 0.5174], ["O", 0.8729, 0.1838, 0.0504], ["Si", 0.1161, 0.9239, 0.3151], ["O", 0.472, 0.4685, 0.3263], ["O", 0.6939, 0.5244, 0.2407], ["Mg", 0.4905, 0.2476, 0.4493], ["N", 0.8108, 0.1886, 0.4744], ["O", 0.8513, 0.6119, 0.0418], ["Mg", 0.5146, 0.2734, 0.7615], ["O", 0.5734, 0.0947, 0.1531], ["O", 0.179, 0.1872, 0.1504], ["N", 0.7808, 0.9748, 0.9957], ["O", 0.8142, 0.6714, 0.4271], ["O", 0.0089, 0.0485, 0.9441], ["O", 0.1523, 0.9446, 0.7538], ["O", 0.18, 0.032, 0.3685], ["O", 0.0043, 0.772, 0.0632], ["Mg", 0.6708, 0.8901, 0.6396], ["Mg", 0.5116, 0.7797, 0.4424], ["O", 0.3353, 0.425, 0.1603], ["Si", 0.9798, 0.3428, 0.3127], ["Mg", 0.0605, 0.2645, 0.6138], ["O", 0.7178, 0.5313, 0.572], ["Mg", 0.6938, 0.5776, 0.0814], ["O", 0.8158, 0.7898, 0.189], ["N", 0.463, 0.2464, 0.2797], ["O", 0.0546, 0.4526, 0.3418], ["Si", 0.7458, 0.2372, 0.7941], ["O", 0.2894, 0.6201, 0.7532], ["O", 0.8508, 0.3782, 0.3588], ["Si", 0.8765, 0.0759, 0.9612], ["N", 0.2572, 0.0418, 0.9352], ["Si", 0.5211, 0.7454, 0.1051], ["Mg", 0.7076, 0.8812, 0.1087], ["O", 0.3536, 0.8653, 0.8194], ["O", 0.4501, 0.3252, 0.5884], ["Mg", 0.8674, 0.5067, 0.9002], ["O", 0.5161, 0.6268, 0.1826], ["O", 0.3658, 0.0837, 0.5197]]}, "structure_after_r2scan": {"lattice_angstrom": [[11.736, 0.151, 0.079], [0.151, 11.476, 0.148], [0.079, 0.148, 12.081]], "sites_fractional": [["Si", 0.7547, 0.2799, 0.3914], ["O", 0.008, 0.355, 0.9644], ["N", 0.6484, 0.2543, 0.8975], ["O", 0.3471, 0.4004, 0.7559], ["O", 0.0537, 0.1019, 0.5898], ["O", 0.6056, 0.4827, 0.9676], ["O", 0.0638, 0.2306, 0.7801], ["Si", 0.2716, 0.5013, 0.821], ["O", 0.5247, 0.8696, 0.1808], ["Si", 0.1035, 0.3236, 0.8651], ["O", 0.3239, 0.5173, 0.5663], ["N", 0.8249, 0.103, 0.8271], ["O", 0.4992, 0.9533, 0.4113], ["O", 0.7581, 0.0051, 0.6076], ["Mg", 0.8284, 0.4857, 0.6892], ["O", 0.1178, 0.6041, 0.6202], ["Si", 0.1272, 0.79, 0.0719], ["Mg", 0.62, 0.3951, 0.5957], ["Si", 0.0456, 0.517, 0.7035], ["Si", 0.7259, 0.9864, 0.8621], ["O", 0.4089, 0.201, 0.999], ["Si", 0.3922, 0.353, 0.2689], ["Si", 0.2525, 0.6287, 0.6168], ["Mg", 0.961, 0.0901, 0.4542], ["Si", 0.2329, 0.9248, 0.862], ["Si", 0.6974, 0.6435, 0.4924], ["Mg", 0.5616, 0.1301, 0.9889], ["O", 0.3164, 0.5389, 0.9371], ["O", 0.7977, 0.3925, 0.0264], ["Mg", 0.4576, 0.9893, 0.776], ["Mg", 0.1055, 0.6053, 0.2655], ["Mg", 0.2055, 0.0289, 0.6039], ["O", 0.2317, 0.5857, 0.3704], ["O", 0.3965, 0.1563, 0.7882], ["Si", 0.8897, 0.717, 0.1209], ["Si", 0.9135, 0.311, 0.0567], ["Mg", 0.194, 0.1775, 0.3086], ["O", 0.9812, 0.934, 0.3436], ["O", 0.5873, 0.622, 0.4049], ["O", 0.7308, 0.8644, 0.7954], ["Si", 0.714, 0.1326, 0.5728], ["O", 0.9452, 0.6501, 0.233], ["Mg", 0.325, 0.5809, 0.0931], ["N", 0.6803, 0.2325, 0.6737], ["Si", 0.567, 0.5487, 0.2928], ["O", 0.733, 0.5824, 0.8243], ["Mg", 0.4771, 0.0107, 0.26], ["N", 0.1356, 0.4563, 0.8039], ["O", 0.9613, 0.343, 0.1749], ["O", 0.178, 0.6699, 0.1283], ["Si", 0.3341, 0.3833, 0.6215], ["Mg", 0.1371, 0.0597, 0.0581], ["O", 0.6452, 0.3494, 0.441], ["Mg", 0.197, 0.434, 0.4352], ["Mg", 0.8811, 0.7984, 0.3314], ["O", 0.6248, 0.7439, 0.0401], ["O", 0.2245, 0.2768, 0.921], ["O", 0.6412, 0.7588, 0.543], ["O", 0.1804, 0.8237, 0.9513], ["Si", 0.2662, 0.7168, 0.3958], ["O", 0.8292, 0.3566, 0.8003], ["O", 0.0369, 0.2225, 0.3623], ["Mg", 0.0177, 0.0662, 0.7693], ["Mg", 0.3786, 0.7099, 0.8808], ["O", 0.6021, 0.3103, 0.1062], ["O", 0.7167, 0.2265, 0.2727], ["O", 0.3814, 0.7585, 0.3442], ["O", 0.5883, 0.0175, 0.87], ["Mg", 0.2843, 0.2854, 0.077], ["Mg", 0.6808, 0.7376, 0.8852], ["Si", 0.6019, 0.539, 0.8337], ["O", 0.9867, 0.4245, 0.624], ["O", 0.3952, 0.7322, 0.0432], ["O", 0.5702, 0.4437, 0.748], ["O", 0.5325, 0.661, 0.8381], ["Si", 0.6648, 0.3516, 0.9928], ["O", 0.5778, 0.1233, 0.5154], ["O", 0.1483, 0.7832, 0.3479], ["Mg", 0.8393, 0.542, 0.3137], ["O", 0.2746, 0.738, 0.5338], ["Si", 0.6003, 0.2118, 0.2057], ["O", 0.943, 0.5793, 0.7692], ["O", 0.2883, 0.3195, 0.3529], ["Si", 0.3228, 0.1608, 0.9031], ["O", 0.1314, 0.9035, 0.1605], ["O", 0.5154, 0.9384, 0.6339], ["O", 0.2175, 0.3304, 0.5781], ["Si", 0.4802, 0.0204, 0.5281], ["O", 0.8744, 0.1796, 0.0509], ["Si", 0.1141, 0.9161, 0.3015], ["O", 0.474, 0.4516, 0.3233], ["O", 0.6921, 0.5192, 0.2408], ["Mg", 0.501, 0.2594, 0.4446], ["N", 0.8094, 0.1781, 0.4748], ["O", 0.8328, 0.6262, 0.0388], ["Mg", 0.5194, 0.2748, 0.7631], ["O", 0.5991, 0.082, 0.1509], ["O", 0.1842, 0.1827, 0.1511], ["N", 0.7778, 0.9713, 0.9928], ["O", 0.8093, 0.6702, 0.4168], ["O", 0.0118, 0.0406, 0.9483], ["O", 0.1567, 0.9585, 0.7522], ["O", 0.1935, 0.0126, 0.3476], ["O", 0.9916, 0.7781, 0.0531], ["Mg", 0.6726, 0.8765, 0.6457], ["Mg", 0.5078, 0.786, 0.4366], ["O", 0.3429, 0.415, 0.156], ["Si", 0.9856, 0.3402, 0.3079], ["Mg", 0.0637, 0.2695, 0.6198], ["O", 0.7197, 0.5329, 0.5735], ["Mg", 0.6787, 0.5819, 0.0878], ["O", 0.8028, 0.806, 0.187], ["N", 0.4739, 0.2244, 0.2757], ["O", 0.0594, 0.452, 0.3341], ["Si", 0.7542, 0.2393, 0.7945], ["O", 0.2894, 0.628, 0.7473], ["O", 0.8568, 0.3756, 0.3579], ["Si", 0.8781, 0.0701, 0.9638], ["N", 0.2572, 0.0404, 0.9383], ["Si", 0.5057, 0.7531, 0.1136], ["Mg", 0.6852, 0.91, 0.1188], ["O", 0.3528, 0.8662, 0.8181], ["O", 0.4555, 0.3284, 0.5855], ["Mg", 0.8687, 0.5163, 0.9051], ["O", 0.5122, 0.627, 0.1889], ["O", 0.3531, 0.0718, 0.5442]]}, "run_times": ["r²SCAN and HSE06 on the channel in our DFT code, 2 runs (3 to 12 atoms): 22 to 28 s each on 16 vCPUs (AMD EPYC, Intel Xeon).", "melt, quench and vibrations of the glass with PET-MAD, 6 runs (126 atoms): 2,773 to 2,915 s each on 4 vCPUs (AMD EPYC).", "r²SCAN relaxation of the glass in our DFT code, 6 runs (126 atoms): 111 to 414 s each on 16 vCPUs (AMD EPYC).", "levels of the glass in our DFT code, once with HSE06 and twice with dielectric-dependent PBE0, 6 runs (126 atoms): 285 to 457 s each on 16 vCPUs (AMD EPYC).", "melt and quench of the film with PET-MAD, 16 runs (148 atoms): 2,473 to 2,885 s each on 4 vCPUs (AMD EPYC).", "relaxation of the sheet on the film with PET-MAD and D3, 16 runs (184 atoms): 605 to 832 s each on 4 vCPUs (AMD EPYC).", "r²SCAN+rVV10 relaxation of the stack in our DFT code, 16 runs (184 atoms): 73 to 186 s each on 16 vCPUs (AMD EPYC, Intel Xeon)."]}